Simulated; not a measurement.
{"formula": "CeRu2Al10", "space_group": "Cmcm", "property": "optical response and colour of a metal", "method": {"name": "r²SCAN", "program": "dft", "known_error": "In our tests on 21 metals, its reflectance near 633 nm missed the measured one by 4 percentage points in the median, but by 19 to 28 in copper, TiN and AuAl₂, and in an earlier test by 38 in VN."}, "notes": ["The spectrum is that of independent particles, without local fields or spin–orbit coupling. The free electrons' damping isn't calculated, but taken as 0.1 eV. The transitions between bands are smeared by 0.1 eV, and their lifetimes, which would smooth peaks and dips, are left out.", "A reflectance is a flat surface's at normal incidence, and the colour is that of its mirror reflection in daylight. They and ε are means over polarisations. The film is free-standing and has that mean ε, and the sunlight is AM1.5G. The sphere is far smaller than the wavelength, and a value for a range is a mean over photon energy.", "The lowest plasmon is taken as the first energy at which ε₁ rises through zero with an ε₂ under 2, or under 5 if that zero is sharp. The strongest peak of energy loss can lie far higher. Over 8 eV ε₁ often grazes zero, so the plasmon can be many eV wide, and another zero could have counted. Its energy hasn't been tested against measurement.", "The remaining notes are on the crystal's structure and ground state.", "r²SCAN leaves the 4f electron of trivalent Ce at the Fermi level, which can make an insulator a metal. A partly filled 4f shell has several states in r²SCAN, and a calculation can end in one that is up to 0.1 eV per atom above the lowest.", "r²SCAN can give a metal moments that are too large, or that the real one lacks, and can choose the wrong order."], "caution": "Some of these results are doubtful; see the notes after them.", "values": {"unscreened_plasma_energy_of_free_electrons_eV": 1.31, "least_unscreened_plasma_energy_over_polarisations_eV": 1.23, "polarisation_of_plasmon_and_onset": "none, as they are those of the mean ε", "lowest_plasmon_eV": 16.67, "interband_onset_eV": null, "reflectance_percent": {"450 nm": 55, "550 nm": 57, "633 nm": 56, "650 nm": 56}, "permittivity_at_633_nm": {"ε1": 8.1, "ε2": 30}, "interband_ε2": {"0.5 eV": 52, "0.75 eV": 41, "1 eV": 33, "1.25 eV": 32, "1.5 eV": 32, "2 eV": 30, "3 eV": 20, "5 eV": 12}, "colour_CIELAB": {"L*": 80, "a*": -1, "b*": 2, "C*": 2}, "sunlight_absorbed_by_an_opaque_piece_percent": 43, "daylight_through_a_10_nm_film_percent": 15, "width_of_hyperbolic_range_eV": 0.0, "absorption_of_a_small_sphere_in_water_um2_per_um3": {"400 to 700 nm": 10, "700 to 1350 nm": 3.4}, "mean_interband_ε2_from_800_to_2500_nm": 36}, "structure": {"cell": {"a": 9.054, "b": 10.264, "c": 9.118}, "sites": [["Ce", "4c", 0, 0.1228, 0.25], ["Ru", "8d", 0.25, 0.25, 0], ["Al", "8e", 0.2276, 0, 0], ["Al", "8f", 0, 0.1611, 0.601], ["Al", "8f", 0, 0.3776, 0.0517], ["Al", "8g", 0.1488, 0.6299, 0.25], ["Al", "8g", 0.2276, 0.3647, 0.25]], "relaxed_in": "r²SCAN", "starting_structure": "a measured one from the Crystallography Open Database"}, "ground_state": {"method": "r²SCAN", "program": "dft", "energy_above_hull_meV_per_atom": 0, "magnetic_order": "antiferromagnetic"}, "notes_on_the_results": {"notes": ["The free electrons' plasma energy is 1.31 eV (1.3 along a, 1.2 along b and 1.4 along c). With the transitions between bands, the lowest plasmon lies at 16.67 eV, where the mean ε₁ rises through zero and ε₂, with the free electrons' part, is 0.29.", "The mean ε₂ of the transitions between bands is already over 1 at 0.3 eV, the lowest energy that is looked at, so no onset is given. A clear window, in which it stays under 1 just above the plasmon, is looked for only where the plasmon lies under 5 eV.", "At 633 nm, depending on the polarisation, it reflects 56% along a, 53% along b and 60% along c, a contrast of 7 points.", "The absorption of a small sphere of it in water has no strong, clear peak between 0.5 and 5 eV, but rises to 45 μm² per μm³ by 5 eV. The sphere's plasmon needs ε₁ near −3.5 and a small ε₂.", "From 2.24 eV to 3.28 eV, ε₁ is negative for one polarisation and positive for another. But to count as hyperbolic it has to be larger in size than ε₂ in both, and no such range is 0.05 eV wide. Within that stretch it comes nearest at 2.60 eV, where ε is 1.0 + 22i along a, 3.2 + 24i along b and −3.2 + 23i along c.", "These are the figures of the magnetic order that is given, and can change much with that order. The plasma energy and colour can be far off if the moments are false. Correlation, which makes the electrons of a narrow f band heavier, is left out, so the real plasma energies are probably lower. Its magnetic order, with its orbitals, has less symmetry than the structure, and so adds to any difference between polarisations. Domains, or warmth, would average that part out. r²SCAN misplaces the f levels of Ce, so the transitions from or to them are unreliable."]}, "run_times": {"this_property": ["r²SCAN single point with independent-particle optics, with its SCF unconverged (52 atoms, 128 k-points, 339 empty bands, spin-polarised): 31 min on 16 vCPUs (AMD EPYC).", "r²SCAN single point with independent-particle optics (52 atoms, 128 k-points, 339 empty bands, spin-polarised): 12 h on 32 vCPUs (AMD EPYC).", "Together these used 401 vCPU-hours."]}}